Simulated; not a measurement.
{"formula": "LaTl", "space_group": "Pm-3m", "property": "relaxed structure and formation energy", "method": {"name": "r²SCAN", "program": "our DFT code", "known_error": "On alloys and other crystals with few anions or none in our tests, it missed measured formation enthalpies by 0.05 eV per atom and volumes by 1.5% on average. Its competing phases and elements may have used one too. Put on one zero, their energies agreed within 0.13 meV per atom in nine of ten, but about one magnetic run in fifty ended in another state."}, "notes": ["A learned potential took the relaxation's first steps, and DFT finished it. No distortion of lower symmetry was looked for, except any that an order of spins or orbitals brings, so the crystal may be unstable against one.", "The values with spin–orbit coupling rest on a further run, with no atom moved. All the others leave it out. In our tests on six compounds, our DFT code and VASP differed by 0.01 eV per atom on average in the coupling's effect on the formation energy.", "The hull is built from a list of measured and predicted phases of these elements, in the same method. Most of those were relaxed by a learned potential and then loosely by DFT, which in a few left the potential's cell as it was.", "Without spin–orbit coupling, which lowers free atoms of Tl, Pb, Bi and Po, the cohesive energy is too high.", "The states at the Fermi level are averaged over about 0.1 eV.", "The formation energy is relative to double hcp La and hcp Tl."], "values": {"formation_energy_eV_per_atom": -0.537, "energy_above_hull_meV_per_atom": 0, "cohesive_energy_eV_per_atom": 3.54, "band_gap_eV": 0.0, "states_at_fermi_level_per_eV_per_atom": 0.72, "unenhanced_sommerfeld_coefficient_mJ_per_K2_per_mol_of_atoms": 1.7, "density_g_per_cm3": 9.06, "volume_Å3_per_atom": 31.46, "magnetic_order": "none", "formation_energy_with_spin_orbit_eV_per_atom": -0.594, "band_gap_with_spin_orbit_eV": 0.0, "states_at_fermi_level_with_spin_orbit_per_eV_per_atom": 0.78, "dimensions_of_bonding": 3, "is_polar": false, "nearest_neighbours_Å": {"La–Tl": 3.44}, "neighbours": {"La": "8 Tl at 3.44 Å and 6 La at 3.98 Å", "Tl": "8 La at 3.44 Å [cube]"}, "shortest_distances_of_other_pairs_Å": {"Tl–Tl": 3.98}, "lowest_mixture_of_other_formulas": [{"formula": "La3Tl4", "space_group": "R-3", "share_of_atoms": 0.636, "formation_energy_eV_per_atom": -0.533, "structure_is_from": "Alexandria"}, {"formula": "La5Tl3", "space_group": "I4/mcm", "share_of_atoms": 0.364, "formation_energy_eV_per_atom": -0.482, "structure_is_from": "the Materials Project"}], "energy_above_that_mixture_meV_per_atom": -22}, "measured": ["Measured at an unlisted temperature: a = 3.936 Å (Iandelli and Palenzona, Journal of the Less-Common Metals 9, 1, 1965; COD 1523872). The relaxed volume is 3.2% larger.", "Measured: volume 30.49 Å³/atom (diffraction)."], "structure": {"cell": {"a": 3.977}, "sites": [["La", "1a", 0, 0, 0], ["Tl", "1b", 0.5, 0.5, 0.5]], "relaxed_in": "r²SCAN", "before_relaxation": {"source": "a measured one from the Crystallography Open Database", "space_group": "Pm-3m", "cell": {"a": 3.936}, "sites": [["La", "1a", 0, 0, 0], ["Tl", "1b", 0.5, 0.5, 0.5]]}}, "notes_on_the_results": {"notes": ["Another structure of this formula, one built by analogy with a form of CeTl, in space group P4/mmm, lies 4 meV per atom below the crystal, which counts as a tie, and its volume is about 2% smaller.", "The relaxed crystal is itself among the listed phases, one from the Materials Project, and the Materials Project or the COD lists a sample in its space group.", "No lower state came from starting with parallel or opposed spins. The first, coarse run had moments, which died in the relaxation."]}, "run_times": {"relaxation_and_ground_state": ["Our DFT code, r²SCAN single point, 8 runs: from 4 s (2 atoms, 864 k-points, spin-polarised, light settings) to 10 s (4 atoms, 432 k-points, spin-polarised, light settings) on 4 vCPUs (AMD EPYC), summing to 53 s.", "Our DFT code, r²SCAN relaxation, 3 runs (2 atoms, 4 steps): from 11 s (3,456 k-points) to 15 s (1,458 k-points, spin-polarised) on 4 vCPUs (AMD EPYC), summing to 38 s.", "Our DFT code, r²SCAN single point with band energies (2 atoms, 686 k-points, bands at 140 k-points): 7 s on 4 vCPUs (AMD EPYC).", "Our DFT code, r²SCAN single point with density of states (2 atoms, 2,000 k-points): 5 s on 4 vCPUs (AMD EPYC).", "Our DFT code, r²SCAN+SOC single point with density of states (2 atoms, 2,000 k-points): 13 s on 4 vCPUs (AMD EPYC).", "Together these used 7.7 vCPU-minutes."]}}